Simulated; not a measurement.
{"formula": "PtP2", "space_group": "Pa-3", "property": "dielectric response", "method": {"name": "r²SCAN perturbation theory, at 0 K", "program": "dft", "known_error": "In our tests against measurements, in r²SCAN, electronic permittivities over 5, in transition metals' compounds, were typically 16% too high (12 crystals), and static ones under 20 in those compounds were 13% off (10, mostly measured at room temperature)."}, "notes": ["In our tests on crystals that have gaps under 1.5 eV and no Pb or Bi, the electronic permittivity was up to 40% off.", "The indices and the reflectance, at normal incidence, hold well below the gap and above the vibrations, and the polarisability is by Clausius and Mossotti's relation.", "Tensors have x along a and y in the plane of a and b, and a Born tensor is that of the atom at its site's listed position, with a row for each direction of the field.", "The listed frequencies are harmonic, at Γ and transverse, with each degenerate set given once. Stability away from Γ wasn't calculated.", "The values leave out spin–orbit coupling.", "The remaining notes are on the crystal's structure and ground state.", "The gap in r²SCAN is typically 20 to 30% too narrow, by our tests."], "caution": "The crystal's structure or ground state is in some doubt; see the notes after the results.", "values": {"static_permittivity": 20.0, "electronic_permittivity": 17.2, "ionic_permittivity": 2.73, "refractive_index": 4.15, "principal_refractive_indices": [4.153, 4.153, 4.153], "birefringence": 0.0, "reflectance_below_the_gap": 0.374, "electronic_polarisability_Å3_per_formula_unit": 9.46, "static_permittivity_tensor": [[20.0, 0, 0], [0, 20.0, 0], [0, 0, 20.0]], "electronic_permittivity_tensor": [[17.2, 0, 0], [0, 17.2, 0], [0, 0, 17.2]], "born_charges_e": [{"site": "Pt", "mean": -3.37, "tensor": [[-3.37, -0.46, -0.51], [-0.51, -3.37, -0.46], [-0.46, -0.51, -3.37]]}, {"site": "P", "mean": 1.68, "tensor": [[1.68, 0.34, 0.2], [0.2, 1.68, 0.34], [0.34, 0.2, 1.68]]}], "infrared_active_frequencies_cm-1": [136, 172, 299, 353, 383], "permittivity_that_each_adds": [0.13, 0.08, 1.52, 0.93, 0.07], "other_optical_frequencies_cm-1": [129, 144, 281, 353, 368, 368, 434, 482, 508], "highest_polar_longitudinal_frequency_cm-1": 384}, "structure": {"cell": {"a": 5.725}, "sites": [["Pt", "4a", 0, 0, 0], ["P", "8c", 0.3901, 0.3901, 0.3901]], "relaxed_in": "r²SCAN", "starting_structure": "a measured one from the Crystallography Open Database"}, "ground_state": {"method": "r²SCAN", "program": "dft", "energy_above_hull_meV_per_atom": 0, "magnetic_order": "none"}, "notes_on_the_results": {"notes": ["Of the 2.73 that the ions add to the mean permittivity, 1.52 comes from the vibration at 299 cm⁻¹ (kinetic energy 86% P and 14% Pt) and 0.93 from that at 353 cm⁻¹ (83% P and 17% Pt). The lowest vibration that adds 0.1 or more is at 136 cm⁻¹ (91% Pt), and adds 0.13. The polar vibrations' mean frequency, weighted by what each adds and taken over inverse squares, is 281 cm⁻¹.", "The lowest optical vibration's kinetic energy is 90% Pt and 10% P, and the highest one's 100% P.", "The structure's symmetry forbids piezoelectricity.", "The remaining notes are on the crystal's structure and ground state.", "Learned potentials relaxed some other structures of this formula and put them higher, and DFT didn't calculate them, so one may still be lower."]}, "run_times": {"this_property": ["r²SCAN DFPT Γ-point phonons, permittivity and Born charges with their ground state (12 atoms, 5×5×5 k-mesh, 8×8×8 k-mesh for the field's response in a reduced basis): 2.5 min on 16 vCPUs (AMD EPYC)."]}}